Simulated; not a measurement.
{"formula": "Co3Pt", "space_group": "Pmm2", "property": "optical response and colour of a metal", "method": {"name": "r²SCAN", "program": "dft", "known_error": "In our tests on 21 metals, its reflectance near 633 nm missed the measured one by 4 percentage points in the median, but by 19 to 28 in copper, TiN and AuAl₂, and in an earlier test by 38 in VN."}, "notes": ["The spectrum is that of independent particles, without local fields or spin–orbit coupling. The free electrons' damping isn't calculated, but taken as 0.1 eV. The transitions between bands are smeared by 0.1 eV, and their lifetimes, which would smooth peaks and dips, are left out.", "A reflectance is a flat surface's at normal incidence, and the colour is that of its mirror reflection in daylight. They and ε are means over polarisations. The film is free-standing and has that mean ε, and the sunlight is AM1.5G. The sphere is far smaller than the wavelength, and a value for a range is a mean over photon energy.", "These are the figures of the magnetic order that is given, and can change much with that order. The plasma energy and colour can be far off if the moments are false.", "The lowest plasmon is taken as the first energy at which ε₁ rises through zero with an ε₂ under 2, or under 5 if that zero is sharp. The strongest peak of energy loss can lie far higher. Over 8 eV ε₁ often grazes zero, so the plasmon can be many eV wide, and another zero could have counted. Its energy hasn't been tested against measurement.", "The remaining notes are on the crystal's structure and ground state.", "r²SCAN puts the magnetic metals Cr, Fe and Co too low in energy beside many of their compounds, so one that has been made can seem unstable, most of all where that element is among its competing phases.", "r²SCAN can give a metal moments that are too large, or that the real one lacks, and can choose the wrong order."], "caution": "The crystal's structure or ground state is in some doubt; see the notes after the results.", "structure": {"cell": {"a": 2.637, "b": 4.12, "c": 4.448}, "sites": [["Co", "1a", 0, 0, 0], ["Co", "1b", 0, 0.5, 0.3201], ["Co", "1c", 0.5, 0, 0.4696], ["Pt", "1d", 0.5, 0.5, 0.8208]], "relaxed_in": "r²SCAN", "starting_structure": "a calculated one from the Alexandria database"}, "values": {"unscreened_plasma_energy_of_free_electrons_eV": 5.81, "least_unscreened_plasma_energy_over_polarisations_eV": 5.48, "polarisation_of_plasmon_and_onset": "along a", "lowest_plasmon_eV": 22.28, "interband_onset_eV": null, "reflectance_percent": {"450 nm": 67, "550 nm": 69, "633 nm": 69, "650 nm": 69}, "permittivity_at_633_nm": {"ε1": -12, "ε2": 36}, "interband_ε2": {"0.5 eV": 74, "0.75 eV": 42, "1 eV": 37, "1.25 eV": 43, "1.5 eV": 46, "2 eV": 35, "3 eV": 14, "5 eV": 6.4}, "plasmonic_quality_−ε1/ε2_at_633_nm": 0.34, "colour_CIELAB": {"L*": 86, "a*": -1, "b*": 2, "C*": 2}, "sunlight_absorbed_by_an_opaque_piece_percent": 31, "daylight_through_a_10_nm_film_percent": 13, "width_of_hyperbolic_range_eV": 0.0, "absorption_of_a_small_sphere_in_water_um2_per_um3": {"400 to 700 nm": 11, "700 to 1350 nm": 3.2}, "mean_interband_ε2_from_800_to_2500_nm": 45}, "ground_state": {"method": "r²SCAN", "program": "dft", "energy_above_hull_meV_per_atom": 71, "magnetic_order": "ferromagnetic"}, "notes_on_the_results": {"notes": ["The free electrons' plasma energy is 5.81 eV (6.2 along a, 5.7 along b and 5.5 along c). The plasmon is given for light polarised along a, where the crystal conducts best. That polarisation's ε₁ first rises through zero at 0.95 eV, but with an ε₂ of 39 that is too damped to count as a plasmon. The lowest zero that is sharp, or has little loss, is the plasmon at 22.28 eV.", "Up to 8 eV, the mean ε₂ of the transitions between bands has a local peak of 46 at 1.4 eV. For light polarised along a, the ε₂ of the transitions between bands is already over 1 at 0.3 eV, the lowest energy that is looked at, so no onset is given. A clear window, in which it stays under 1 just above the plasmon, is looked for only where the plasmon lies under 5 eV.", "At 633 nm, depending on the polarisation, it reflects 72% along a, 68% along b and 67% along c, a contrast of 5 points.", "The absorption of a small sphere of it in water has no strong, clear peak between 0.5 and 5 eV, but rises to 84 μm² per μm³ by 5 eV. The sphere's plasmon needs ε₁ near −3.5 and a small ε₂.", "From 0.96 eV to 1.45 eV, ε₁ is negative for one polarisation and positive for another. But to count as hyperbolic it has to be larger in size than ε₂ in both, and no such range is 0.05 eV wide. Within that stretch it comes nearest at 1.11 eV, where ε is 9.9 + 42i along a, −9.2 + 38i along b and −0.98 + 45i along c.", "The remaining notes are on the crystal's structure and ground state.", "The crystal lies 71 meV per atom above another structure of this formula, one from the Materials Project in space group P6_3/mmc."]}, "run_times": {"this_property": ["r²SCAN single point with independent-particle optics (4 atoms, 4,356 k-points, 2,178-point k-mesh for the optics, 77 bands, k·p interpolation between the k-points, spin-polarised): 99 s on 16 vCPUs (AMD EPYC)."]}}